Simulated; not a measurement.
{"property": "hyperfine couplings of a paramagnetic defect, as ESR and ENDOR would see them", "host": "bixbyite In₂O₃", "formula": "In2O3", "defect": "C on a site of O next to Ga on a site of In", "symbol": "C_O–Ga_In", "charge": 3, "spin_S": "1/2", "lies_on": "site 2 of In's 2 kinds (6 O at a mean 2.19 Å in the crystal)", "method": "Every coupling is calculated by DFT, and not measured, in the plane-wave PAW program VASP 6.6.1 (a patched build), with the tensors as in Szász, Hornos, Marsman and Gali (Phys. Rev. B 88, 075202). Each is under its method's name: the screened hybrid HSE06; DD-PBE0, an unscreened hybrid with a share of 1/ε∞ = 0.232 of exact exchange (with ε∞ from r²SCAN in our DFT code); the meta-GGA r²SCAN; or the GGA PBEsol. With less exact exchange a trapped carrier tends to spread further. The cell has 160 sites, on r²SCAN's lattice from our DFT code, with one mean-value k-point, a cutoff of 405 eV and the PAW files C, Ga_d_GW, In_d and O. The starting structure and the spin came from an earlier search over sites, shapes and spins, in r²SCAN and HSE06 in our DFT code. HSE06 relaxed it at that spin, aiming at forces under 0.05 eV/Å. Each method was then made self-consistent at that one structure and spin, from HSE06's orbitals. To show the one k-point's error, which is probably smaller in the hybrids, PBEsol was also run on a 2×2×2 Monkhorst–Pack mesh. The contact term includes VASP's perturbative term for the core's polarisation at C and O, which VASP finds with a GGA's potential in every method. It leaves out the frozen core's polarisation at Ga and In. The calculation is scalar-relativistic, with no spin–orbit coupling, and so has no g shift and no orbital term. It has no vibrations either. Nuclear spins, moments and abundances are from EasySpin's table, after Stone (IAEA INDC(NDS)-0658 and 0650).", "lab_check": "For nuclei other than transition-metal guests' own, the method passed its check against 73 measured couplings of 45 centres: HSE06's median error in a coupling's size was 7%, with 65 within 30%. DD-PBE0's was 7%, r²SCAN's 10% and PBEsol's 19%. HSE06's median error in 16 measured quadrupole couplings' sizes was 8%, and 58 of 71 centres had the point group of their source's model. Signs weren't checked, and many of the measured values were read from abstracts or from others' tables. Another 8 measured centres have no finished calculation.", "known_error": "In tests in HSE06 on a few centres, the largest coupling of the atom with the most spin changed by up to 7% in a cell twice as large (5 centres, in SiC, AlN, Si₃N₄ and HfO₂), by up to 3% with a higher cutoff and finer grids (9 centres), and by under 1% when relaxed further (10). In the first two of those tests, weaker couplings changed by up to 11% and 6%. All of those were at the Γ point. For five more centres in smaller cells of InGaZnO₄, In₂O₃ and ZnO, three of them at a mean-value point, the higher cutoff and finer grids changed none by over 4%. In narrower gaps the spin reaches further, and the errors are larger: for Se⁺ in Si, in PBEsol, 512 sites on a mesh changed the nearest Si's coupling by about 20%, and a weaker one by over a factor of two. Each PAW file was tested on a few small radicals or free ions, against all-electron X2C in PySCF in the same functional, with the coupling's operator by our own code. Each isotope below has VASP's error in a for the worst test with s-like spin, and for the worst with pure p or d spin, whose a comes from polarisation alone, where there was such a test. Those errors are percentages of the all-electron HSE06 value, and a positive one lies on the side away from zero. With p or d spin, much of r²SCAN's and PBEsol's difference from HSE06 in a is this error in the core's treatment, so b and the atoms' spins compare the functionals more fairly. The field gradients weren't tested in that way. Quadrupole couplings of B, Zn, Ga, Ge and In may be somewhat off. Searching 61 defects again, with three times the random moves, found a lower state at 7 of their 183 stable charges (4%).", "definitions": "Couplings are for H = S·A·I, with the state's whole spin S, and include the sign of the isotope's magnetic moment. The isotropic part a is the contact term. The axial part b is half of the dipolar principal value of largest size, so an axial tensor has a + 2b along its axis and a − b across it. At g = 2, 28.0 MHz splits a line by 1 mT. Vzz is the electric field gradient's principal value of largest size, and η is |Vxx − Vyy|/|Vzz|. In the methods other than HSE06, b and Vzz are from the principal values whose axes lie nearest to HSE06's. An atom's spin is the net spin, in electrons, of all the space that is nearer to it than to any other atom, so a vacancy's is shared among its neighbours. The parts by angular momentum are those within its PAW sphere, which misses much of a diffuse orbital and can take in some of a neighbour's. Places are in Å from the defect's middle. They and the axes are in the Cartesian frame of the primitive cell below. A small v is a vacancy.", "notes": ["In HSE06 22% of the net spin lies on the half of the cell's atoms that are furthest from the defect and from its main spins, so its couplings probably depend on the cell's size.", "In PBEsol on the mesh a level is partly filled, or a filled one lies above an empty one, so there the state isn't a gapped ground state at this spin."], "structure_in_HSE06": {"in_words": "One C lies between the sites, with 2 O at 1.27 Å and 1 Ga at 1.91 Å. One Ga lies 0.77 Å from a 6-fold site of In, with 3 O at 1.85 to 1.86 Å and 1 C at 1.91 Å. A 4-fold site of O is empty, 2.81 Å from the C and 2.40 Å from the Ga. Those two atoms are 1.91 Å apart.", "atoms_as_element_x_y_z_spin": ["C -0.37 0.41 1.27 0.02", "Ga -0.60 0.71 -0.60 0.03", "O 0.42 1.19 1.90 0.01", "O -1.07 -0.49 1.83 0.01", "O -1.77 2.12 -0.85 0.01", "O 0.97 1.56 -1.14 0.02", "O -1.68 -0.69 -1.16 0.02", "In 2.59 -2.16 0.52 0.08", "In -0.45 -2.16 -2.24 0.09", "In 2.21 0.16 -2.22 0.06", "O 3.49 -0.66 -0.72 0.04", "O 0.59 -0.65 -3.34 0.04", "O 0.94 -2.95 1.51 0.03", "In -3.01 0.85 -2.21 0.01", "In -0.40 3.12 -2.23 0.01"]}, "spin_on_all_atoms_by_element": {"HSE06": {"C": 0.03, "Ga": 0.03, "In": 0.45, "O": 0.49}, "DD-PBE0": {"C": 0.02, "Ga": 0.03, "In": 0.45, "O": 0.5}, "r²SCAN": {"C": 0.02, "Ga": 0.02, "In": 0.42, "O": 0.54}, "PBEsol": {"C": 0.02, "Ga": 0.02, "In": 0.39, "O": 0.58}, "PBEsol on the mesh": {"C": 0.02, "Ga": 0.02, "In": 0.39, "O": 0.57}}, "isotopes": {"¹³C": {"I": "1/2", "γ/2π_MHz/T": 10.708, "natural_abundance_percent": 1.07, "tests_on_radicals": {"with s-like spin": {"all_electron_a_in_HSE06_MHz": 288, "VASP's_error_percent": {"HSE06": 1, "r²SCAN": 9, "PBEsol": 5}}, "with pure p spin": {"all_electron_a_in_HSE06_MHz": 83.2, "VASP's_error_percent": {"HSE06": 5, "r²SCAN": 40, "PBEsol": 19}}, "VASP's_error_in_b_in_HSE06_percent": 3}}, "⁶⁹Ga": {"I": "3/2", "γ/2π_MHz/T": 10.248, "Q_barn": 0.171, "natural_abundance_percent": 60.108, "tests_on_radicals": {"with s-like spin": {"all_electron_a_in_HSE06_MHz": 1783, "VASP's_error_percent": {"HSE06": -1, "r²SCAN": -3, "PBEsol": 0}}, "with pure p spin": {"all_electron_a_in_HSE06_MHz": -310, "VASP's_error_percent": {"HSE06": 22, "r²SCAN": 31, "PBEsol": 5}}, "VASP's_error_in_b_in_HSE06_percent": -2}}, "¹¹⁵In": {"I": "9/2", "γ/2π_MHz/T": 9.386, "Q_barn": 0.77, "natural_abundance_percent": 95.71, "tests_on_radicals": {"with s-like spin": {"all_electron_a_in_HSE06_MHz": 3007, "VASP's_error_percent": {"HSE06": -3, "r²SCAN": 0, "PBEsol": 1}}, "with pure p spin": {"all_electron_a_in_HSE06_MHz": -489, "VASP's_error_percent": {"HSE06": -3, "r²SCAN": 2, "PBEsol": -2}}, "VASP's_error_in_b_in_HSE06_percent": 0}}, "¹⁷O": {"I": "5/2", "γ/2π_MHz/T": -5.774, "Q_barn": -0.0256, "natural_abundance_percent": 0.038, "tests_on_radicals": {"with s-like spin": {"all_electron_a_in_HSE06_MHz": -275, "VASP's_error_percent": {"HSE06": 3, "r²SCAN": 15, "PBEsol": 6}}, "with pure p spin": {"all_electron_a_in_HSE06_MHz": -58.8, "VASP's_error_percent": {"HSE06": 5, "r²SCAN": 69, "PBEsol": 19}}, "VASP's_error_in_b_in_HSE06_percent": 2}}}, "about_the_shells": "No symmetry was imposed on the runs. The approximate point group has those of the crystal's operations that keep the nearby atoms within 0.07 Å (0.2 Å in a flexible network, if its bonds match), and the main spins and their couplings within 15%, in HSE06 or on a mesh if one was run. Spins and tensors are averaged over it, since the supercell and its k-point often have less symmetry than the defect. Where they split like nuclei by more than that, the group found is too low. A shell is the nuclei of one element that lie about as far from the defect's middle and whose principal values match within about 5% of the largest, by symmetry or by chance. Its values are their mean, and its place, neighbours and axis are those of one of them. Only the defect's own atoms, those with the most spin and the most strongly coupled are given, and none that lies nearly as close to the defect's image in the next cell. The values are for one frozen structure, whose spin can be gathered on fewer atoms than ESR finds. A real centre that hops or tunnels between like distortions shows their average, and one on another of the host's sites may differ.", "approximate_point_group": "C1", "shells": [{"nucleus": "¹³C", "count": 1, "role": "the defect's own", "place_Å": "-0.37 0.41 1.27", "from_the_nearest_atom_with_the_most_spin_Å": 4.35, "neighbours": "2 O at 1.27 Å and 1 Ga at 1.91 Å", "spin_on_each_atom": {"HSE06": 0.025, "DD-PBE0": 0.024, "r²SCAN": 0.025, "PBEsol": 0.017, "PBEsol on the mesh": 0.02}, "spin_in_its_sphere_in_HSE06": {"s": 0.002, "p": 0.01}, "isotropic_a_MHz": {"HSE06": 14.3, "DD-PBE0": 14.3, "r²SCAN": 16.3, "PBEsol": 10.7, "PBEsol on the mesh": 12.1}, "core's_part_of_a_in_HSE06_MHz": -2.05, "axial_b_MHz": {"HSE06": 2.67, "DD-PBE0": 2.63, "r²SCAN": 2.9, "PBEsol": 1.81, "PBEsol on the mesh": 1.86}, "principal_values_in_HSE06_MHz": [19.7, 12.1, 11.2], "axis_of_b_in_HSE06": "0.49 -0.46 0.74"}, {"nucleus": "⁶⁹Ga", "count": 1, "role": "the defect's own", "place_Å": "-0.60 0.71 -0.60", "from_the_nearest_atom_with_the_most_spin_Å": 3.31, "neighbours": "3 O at 1.85 to 1.86 Å and 1 C at 1.91 Å", "spin_on_each_atom": {"HSE06": 0.032, "DD-PBE0": 0.031, "r²SCAN": 0.024, "PBEsol": 0.016, "PBEsol on the mesh": 0.02}, "spin_in_its_sphere_in_HSE06": {"s": 0.001, "p": 0.007, "d": 0.002}, "isotropic_a_MHz": {"PBEsol": 3.69, "PBEsol on the mesh": 0.33}, "axial_b_MHz": {"HSE06": 4.76, "DD-PBE0": 4.73, "r²SCAN": 4.58, "PBEsol": 3.71, "PBEsol on the mesh": 3.84}, "principal_values_in_HSE06_MHz": [15.9, 2.45, 0.79], "axis_of_b_in_HSE06": "-0.38 0.40 0.83", "quadrupole_coupling_eQVzz/h_MHz": {"HSE06": 37.9, "DD-PBE0": 37.9, "r²SCAN": 37.0, "PBEsol": 37.2, "PBEsol on the mesh": 36.9}, "η_in_HSE06": 0.64}, {"nucleus": "¹¹⁵In", "count": 1, "role": "the one with the most spin in HSE06", "place_Å": "-0.45 -2.16 -2.24", "neighbours": "5 O at 2.09 to 2.20 Å", "spin_on_each_atom": {"HSE06": 0.089, "DD-PBE0": 0.087, "r²SCAN": 0.071, "PBEsol": 0.045, "PBEsol on the mesh": 0.057}, "spin_in_its_sphere_in_HSE06": {"s": 0.029, "p": 0.009, "d": 0.003}, "isotropic_a_MHz": {"HSE06": 813, "DD-PBE0": 797, "r²SCAN": 715, "PBEsol": 502, "PBEsol on the mesh": 594}, "axial_b_MHz": {"HSE06": 13.0, "DD-PBE0": 12.7, "r²SCAN": 10.1, "PBEsol": 5.62, "PBEsol on the mesh": 7.71}, "principal_values_in_HSE06_MHz": [839, 800, 799], "axis_of_b_in_HSE06": "0.65 0.30 0.70", "quadrupole_coupling_eQVzz/h_MHz": {"HSE06": 199, "DD-PBE0": 199, "r²SCAN": 189, "PBEsol": 197, "PBEsol on the mesh": 195}, "η_in_HSE06": 0.53}, {"nucleus": "¹¹⁵In", "count": 1, "place_Å": "2.59 -2.16 0.52", "from_the_nearest_atom_with_the_most_spin_Å": 4.11, "neighbours": "5 O at 2.08 to 2.19 Å", "spin_on_each_atom": {"HSE06": 0.076, "DD-PBE0": 0.075, "r²SCAN": 0.062, "PBEsol": 0.04, "PBEsol on the mesh": 0.051}, "spin_in_its_sphere_in_HSE06": {"s": 0.022, "p": 0.008, "d": 0.002}, "isotropic_a_MHz": {"HSE06": 610, "DD-PBE0": 599, "r²SCAN": 555, "PBEsol": 399, "PBEsol on the mesh": 482}, "axial_b_MHz": {"HSE06": 9.99, "DD-PBE0": 9.78, "r²SCAN": 7.96, "PBEsol": 4.53, "PBEsol on the mesh": 6.24}, "principal_values_in_HSE06_MHz": [630, 601, 600], "axis_of_b_in_HSE06": "0.70 -0.43 0.57", "quadrupole_coupling_eQVzz/h_MHz": {"HSE06": -188, "DD-PBE0": -187, "r²SCAN": -176, "PBEsol": -177, "PBEsol on the mesh": -177}, "η_in_HSE06": 0.81}, {"nucleus": "¹¹⁵In", "count": 1, "place_Å": "2.21 0.16 -2.22", "from_the_nearest_atom_with_the_most_spin_Å": 3.53, "neighbours": "5 O at 2.06 to 2.17 Å", "spin_on_each_atom": {"HSE06": 0.057, "DD-PBE0": 0.056, "r²SCAN": 0.045, "PBEsol": 0.032, "PBEsol on the mesh": 0.038}, "spin_in_its_sphere_in_HSE06": {"s": 0.021, "p": 0.005, "d": 0.001}, "isotropic_a_MHz": {"HSE06": 608, "DD-PBE0": 600, "r²SCAN": 538, "PBEsol": 421, "PBEsol on the mesh": 472}, "axial_b_MHz": {"HSE06": 6.8, "DD-PBE0": 6.65, "r²SCAN": 5.19, "PBEsol": 3.29, "PBEsol on the mesh": 3.97}, "principal_values_in_HSE06_MHz": [622, 602, 601], "axis_of_b_in_HSE06": "-0.53 -0.57 0.62", "quadrupole_coupling_eQVzz/h_MHz": {"HSE06": 66.3, "DD-PBE0": 66.5, "r²SCAN": 65.2, "PBEsol": 69.7, "PBEsol on the mesh": 68.6}, "η_in_HSE06": 0.38}, {"nucleus": "¹¹⁵In", "count": 1, "place_Å": "1.85 3.02 0.39", "from_the_nearest_atom_with_the_most_spin_Å": 6.24, "neighbours": "5 O at 2.08 to 2.29 Å", "spin_on_each_atom": {"HSE06": 0.012, "DD-PBE0": 0.012, "r²SCAN": 0.012, "PBEsol": 0.012, "PBEsol on the mesh": 0.01}, "spin_in_its_sphere_in_HSE06": {"s": 0.009, "p": 0.002}, "isotropic_a_MHz": {"HSE06": 251, "DD-PBE0": 250, "r²SCAN": 267, "PBEsol": 269, "PBEsol on the mesh": 233}, "axial_b_MHz": {"HSE06": 1.72, "DD-PBE0": 1.73, "r²SCAN": 1.46, "PBEsol": 1.27, "PBEsol on the mesh": 1.33}, "principal_values_in_HSE06_MHz": [254, 249, 249], "axis_of_b_in_HSE06": "0.51 0.84 0.19", "quadrupole_coupling_eQVzz/h_MHz": {"HSE06": 219, "DD-PBE0": 219, "r²SCAN": 211, "PBEsol": 215, "PBEsol on the mesh": 214}, "η_in_HSE06": 0.78}, {"nucleus": "¹¹⁵In", "count": 1, "place_Å": "-2.59 -2.12 0.40", "from_the_nearest_atom_with_the_most_spin_Å": 3.4, "neighbours": "5 O at 2.09 to 2.31 Å", "spin_on_each_atom": {"HSE06": 0.011, "DD-PBE0": 0.011, "r²SCAN": 0.011, "PBEsol": 0.011, "PBEsol on the mesh": 0.011}, "spin_in_its_sphere_in_HSE06": {"s": 0.008, "p": 0.001}, "isotropic_a_MHz": {"HSE06": 242, "DD-PBE0": 242, "r²SCAN": 251, "PBEsol": 250, "PBEsol on the mesh": 250}, "axial_b_MHz": {"HSE06": 1.05, "DD-PBE0": 1.06, "r²SCAN": 0.9, "PBEsol": 0.79, "PBEsol on the mesh": 0.81}, "principal_values_in_HSE06_MHz": [244, 241, 241], "axis_of_b_in_HSE06": "0.48 0.78 -0.40", "quadrupole_coupling_eQVzz/h_MHz": {"HSE06": 224, "DD-PBE0": 224, "r²SCAN": 215, "PBEsol": 218, "PBEsol on the mesh": 217}, "η_in_HSE06": 0.88}, {"nucleus": "¹⁷O", "count": 1, "place_Å": "0.59 -0.65 -3.34", "from_the_nearest_atom_with_the_most_spin_Å": 2.13, "neighbours": "4 In at 2.13 to 2.34 Å", "spin_on_each_atom": {"HSE06": 0.038, "DD-PBE0": 0.037, "r²SCAN": 0.033, "PBEsol": 0.025, "PBEsol on the mesh": 0.028}, "spin_in_its_sphere_in_HSE06": {"s": 0.008, "p": 0.014}, "isotropic_a_MHz": {"HSE06": -77.2, "DD-PBE0": -76.7, "r²SCAN": -63.4, "PBEsol": -48.9, "PBEsol on the mesh": -55.3}, "core's_part_of_a_in_HSE06_MHz": 0.8, "axial_b_MHz": {"HSE06": -3.63, "DD-PBE0": -3.61, "r²SCAN": -3.09, "PBEsol": -1.98, "PBEsol on the mesh": -2.21}, "principal_values_in_HSE06_MHz": [-84.5, -74.0, -73.2], "axis_of_b_in_HSE06": "0.10 -0.27 0.96", "quadrupole_coupling_eQVzz/h_MHz": {"HSE06": 3.17, "DD-PBE0": 3.16, "r²SCAN": 3.16, "PBEsol": 3.17, "PBEsol on the mesh": 3.12}, "η_in_HSE06": 0.21}], "agreement_between_methods": {"about": "Each is against HSE06. The overlap is 1 − Σ|s − s′|/Σ(|s| + |s′|) over all atoms, and is 1 where their spins are the same. The counts and the mean are over the shells above that have a principal value of 5 MHz or more in HSE06, and the mean is of the changes' sizes, in the principal value whose axis lies nearest to that of HSE06's largest. DD-PBE0 has nearly HSE06's share of exact exchange in this host, so their agreement is little test.", "DD-PBE0": {"overlap_of_the_atoms'_spins": 0.99, "shells_with_the_same_sign_of_a": "8 of 8", "same_strongest_shell": true, "mean_change_in_the_largest_principal_value_percent": 1}, "r²SCAN": {"overlap_of_the_atoms'_spins": 0.92, "shells_with_the_same_sign_of_a": "8 of 8", "same_strongest_shell": true, "mean_change_in_the_largest_principal_value_percent": 9}, "PBEsol": {"overlap_of_the_atoms'_spins": 0.8, "shells_with_the_same_sign_of_a": "8 of 8", "same_strongest_shell": true, "mean_change_in_the_largest_principal_value_percent": 26}}, "host_crystal": {"space_group": "Ia-3", "primitive_cell_Å": ["5.0785 5.0785 5.0785", "5.0785 -5.0785 -5.0785", "-5.0785 5.0785 -5.0785"], "supercell_matrix": [[-1, 1, 0], [-1, -1, -2], [-1, -2, -1]], "nearest_image_Å": 14.4}, "run_times": ["a rough start in PBEsol or PBEsol+U, an HSE06 relaxation, and the couplings in HSE06 and then in the three other methods, and in PBEsol on a mesh, in VASP (160 atoms): 13,788 s on 32 vCPUs (Intel Xeon)."]}